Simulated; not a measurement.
{"formula": "CaHfTiPt2", "space_group": "I-4m2", "property": "Bader charges", "method": {"name": "r²SCAN, with Bader's analysis of the density", "program": "our DFT code", "known_error": "In our tests on over 100 crystals, our DFT code's and VASP's mean charges of an element differed by 0.01 e in the median, and by about 0.3 e at most, in perchlorates, where our DFT code's match a calculation with all the electrons."}, "notes": ["A Bader charge is not an oxidation state: in a salt it's usually smaller, and in an alloy it also counts how the atoms share the space.", "Our own script averages the atoms' charges, and gives any maximum of the density on a bond between two like atoms of a non-metal or metalloid to those atoms.", "Electrons between the atoms, as in an electride, count as an atom's unless the density has a maximum there.", "The values leave out spin–orbit coupling."], "values": {"mean_charges_e": {"Ca": 1.42, "Hf": 1.55, "Ti": 1.38, "Pt": -2.17}, "mean_basin_volumes_Å3": {"Ca": 14.5, "Hf": 15.6, "Ti": 11.9, "Pt": 32.5}}, "structure": {"cell": {"a": 4.471, "c": 10.713}, "sites": [["Ca", "2a", 0, 0, 0], ["Hf", "2c", 0, 0.5, 0.25], ["Ti", "2d", 0, 0.5, 0.75], ["Pt", "4e", 0, 0, 0.3772]], "relaxed_in": "r²SCAN", "starting_structure": "a calculated one from the Alexandria database"}, "ground_state": {"method": "r²SCAN", "program": "our DFT code", "energy_above_hull_meV_per_atom": 75, "magnetic_order": "none"}, "run_times": {"this_property": ["Our DFT code, r²SCAN single point with Bader charges (5 atoms, 864 k-points): 39 s on 4 vCPUs (Intel Xeon)."]}}